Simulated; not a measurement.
{"formula": "Sr3Ir2In3", "space_group": "C2/m", "property": "electric field gradients and quadrupole couplings", "method": {"name": "r²SCAN", "program": "dft", "known_error": "These runs use's own PAW data, which differ from the ground state's."}, "notes": ["The gradients are for atoms at rest. Vzz is the tensor's principal value of largest size. A coupling is the size of eQVzz/h, for the isotope's tabulated quadrupole moment Q (Stone, IAEA, INDC(NDS)-0833, 2021). A site's number counts its element's sites in the structure's order.", "Spin–orbit coupling is left out, which can move the gradients at and beside Ir and In. In our tests it moved some heavy elements' by next to nothing, and Bi's in Bi₂Se₃ by over half."], "caution": "Some of these results are doubtful; see the notes after them.", "values": {"sites": {"Sr1": {"Vzz_1e21_V_per_m2": 2.69, "asymmetry": 0.93, "isotope": "87Sr", "quadrupole_coupling_size_MHz": 19.8, "highest_NQR_line_MHz": 3.06}, "Sr2": {"Vzz_1e21_V_per_m2": -8.38, "asymmetry": 0.21, "isotope": "87Sr", "quadrupole_coupling_size_MHz": 61.8, "highest_NQR_line_MHz": 10.3}, "Ir": {"Vzz_1e21_V_per_m2": 15.5, "asymmetry": 0.29, "Vzz_axis": "at 83° to its shortest bond (to Ir)", "isotope": "191Ir", "quadrupole_coupling_size_MHz": 305, "highest_NQR_line_MHz": 155}, "In1": {"Vzz_1e21_V_per_m2": 4.82, "asymmetry": 0.35, "isotope": "115In", "quadrupole_coupling_size_MHz": 89.9, "highest_NQR_line_MHz": 14.8}, "In2": {"Vzz_1e21_V_per_m2": 18.4, "asymmetry": 0.33, "isotope": "115In", "quadrupole_coupling_size_MHz": 344, "highest_NQR_line_MHz": 56.8}}}, "structure": {"cell": {"a": 18.316, "b": 4.462, "c": 5.613, "beta": 98.62}, "sites": [["Sr", "2a", 0, 0, 0], ["Sr", "4i", 0.1609, 0, 0.5564], ["Ir", "4i", 0.2235, 0, 0.0596], ["In", "2d", 0, 0.5, 0.5], ["In", "4i", 0.3636, 0, 0.9433]], "relaxed_in": "r²SCAN", "starting_structure": "a calculated one from the Alexandria database"}, "ground_state": {"method": "r²SCAN", "program": "dft", "energy_above_hull_meV_per_atom": 53, "magnetic_order": "none"}, "notes_on_the_results": {"notes": ["By Löwdin's projections in the DFT code, Ir's d orbitals hold 8.09 electrons, and dxy + dx²−y² − (dxz + dyz)/2 − dz² is −0.35, with z along the axis of Vzz. These counts move charge from anions to cations, so they compare only between sites with like neighbours, and to about 0.03 electron. A positive imbalance makes Vzz more positive, but uneven p orbitals, which aren't counted, often outweigh it.", "The gradient at Ir is less sure than the known error says.", "At Sr1, Sr2, In1 and In2, a coarser mesh of k-points may change the gradient by up to a quarter, or by 0.04 × 10²¹ V/m² where it is small.", "Where the asymmetry is near 1, Vzz's sign and axis say little."]}, "run_times": {"this_property": ["r²SCAN single point with electric field gradients (8 atoms, 1,920 k-points): 39 s on 16 vCPUs (Intel Xeon).", "r²SCAN single point with electric field gradients on a coarser k-mesh as a check (8 atoms, 900 k-points): 2.5 min on 4 vCPUs (Intel Xeon).", "r²SCAN single point (8 atoms, 392 k-points): 15 s on 16 vCPUs (Intel Xeon).", "Together these used 24 vCPU-minutes."]}}